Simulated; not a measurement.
{"material": "amorphous Ge₃₇Sb₂₉Se₂₆S₈", "family": "selector and phase-change alloys", "design": {"base": "Ge", "second": "S", "second_percent": 8, "third": "Sb", "third_percent": 29, "fourth": "Se", "fourth_percent": 26}, "nominal_atomic_percent": {"Ge": 37.0, "S": 8.0, "Sb": 29.0, "Se": 26.0}, "method": "One cell of this glass, which learned potentials quenched from the melt and DFT then relaxed. One cell's values scatter about the glass's. The melts were cooled under a load, which was chosen to bring six trial glasses near their measured densities. So fast a quench leaves more disorder than a real glass has, and the composition may really crystallise or unmix. VASP then calculated the cells in r²SCAN+rVV10 at one k-point, without spin. A cell counts as relaxed if no force is over 0.15 eV/Å. A learned potential proposes how the ions follow a strain or a field, and directions in which it slides are pinned. That can leave one cell's modulus a fifth too high. The moduli are Voigt's averages, an upper bound. Neighbours are counted within 0.4 Å of the sum of their covalent radii but not across four-membered rings, and their means are over the atoms. The mean bond length averages each kind of bond's median. The formation energy is from the elements' crystals and molecules, whose runs had their own cutoff and k-meshes, with no correction. The electrons' responses are plain r²SCAN's. The spectrum is of independent electrons on a finer mesh, with the empty bands raised by HSE06's shift. Tauc's line is fitted where α is 100,000 to 400,000 per cm. The index is at 1550 nm, from that spectrum alone. The index leaves out the defects' absorption, below the Tauc gap or under 0.25 eV in r²SCAN. A nearly gapless cell's index can be a fifth from the others'.", "check_against_measurements": {"summary": "Against measurements on chalcogenide films and glasses, this method's mean error, and its root-mean-square error in a change, were: density 3% low and 4% (32 cases, and 1 with no value); Young's modulus 14% low and 20% (32 cases); index 7% high and 11% (18 cases); dielectric constant κ 4% high and 24% (8 cases, and 2 with no value); Tauc gap 22% low and 29% (27 cases). Over amorphous materials of all sorts, they were 1% high and 2% for 50 bond lengths, and 1% high and 13% for 53 coordination numbers. Between like materials the Tauc gap did no better than predicting no change. There were too few cases to judge dielectric constant κ. No formation energy or thermal conductivity was compared.", "properties": {"density": {"bar": "met", "least_change_taken_as_resolved": "10%"}, "Young's modulus": {"bar": "missed, with an error in a change of 20%, against a bar of 13% and 44% for predicting no change", "least_change_taken_as_resolved": "22%"}, "refractive index": {"bar": "missed, with an error in a change of 11%, against a bar of 3.5% and 22% for predicting no change", "least_change_taken_as_resolved": "13%"}, "mean bond length": {"bar": "missed, with an error in a change of 2.7% among films, against a bar of 2% and 22% for predicting no change", "least_change_taken_as_resolved": "4%"}, "mean coordination number": {"bar": "missed, with an error in a change of 13% (15% among films), against a bar of 10% and 69% for predicting no change", "least_change_taken_as_resolved": "17%"}}, "failed": {"Tauc gap, between like materials": "an error in a change of 29%, against a bar of 9% and 24% for predicting no change"}}, "atoms_in_the_cell": {"Ge": 36, "S": 8, "Sb": 28, "Se": 25}, "density_g_per_cm3": 5.172, "youngs_modulus_gpa": 36.826, "mean_coordination": 3.072, "mean_bond_length_angstrom": 2.585, "formation_energy_ev_per_atom": -0.032, "bulk_modulus_gpa": 26.783, "shear_modulus_gpa": 14.489, "failures": [], "structure_from_the_learned_potential": {"cubic_cell_side_angstrom": 13.813, "positions_angstrom": {"Ge": [[1.19, 4.868, 8.814], [12.261, 11.98, 9.467], [3.691, 1.277, 7.894], [2.861, 4.924, 12.004], [12.587, 11.968, 5.673], [4.784, 8.988, 0.699], [2.249, 6.772, 2.466], [3.383, 9.327, 12.292], [6.225, 8.581, 3.348], [7.083, 8.668, 6.957], [7.846, 6.743, 13.155], [0.14, 10.428, 10.445], [10.868, 12.099, 3.743], [7.643, 6.531, 3.33], [11.028, 13.739, 12.694], [0.728, 3.784, 4.6], [7.011, 10.275, 11.272], [10.581, 4.682, 2.47], [3.464, 0.301, 0.899], [8.718, 13.655, 10.242], [12.641, 5.398, 8.275], [7.116, 9.1, 13.471], [2.078, 3.072, 7.35], [4.043, 11.736, 9.153], [12.627, 4.89, 11.732], [8.411, 0.393, 7.767], [7.922, 10.75, 1.356], [1.491, 13.748, 11.149], [2.083, 7.299, 11.41], [1.329, 10.242, 3.394], [10.009, 10.064, 2.475], [2.359, 3.724, 0.312], [11.037, 0.827, 5.559], [8.486, 6.676, 6.948], [11.718, 5.383, 5.993], [12.75, 4.019, 1.451]], "S": [[7.467, 2.593, 8.902], [4.909, 8.159, 7.132], [10.459, 1.401, 7.684], [1.404, 8.846, 1.673], [9.147, 3.665, 1.093], [5.663, 11.959, 7.609], [1.007, 3.908, 10.873], [0.901, 12.352, 2.856]], "Sb": [[10.586, 7.765, 5.789], [13.403, 0.545, 9.218], [4.274, 3.273, 2.331], [7.684, 4.713, 5.328], [12.297, 7.998, 8.526], [6.768, 12.896, 11.9], [8.467, 9.692, 9.043], [6.838, 3.397, 11.238], [6.01, 12.06, 2.802], [6.709, 6.253, 10.781], [4.589, 13.481, 5.919], [13.197, 8.015, 11.266], [4.053, 7.991, 4.854], [7.027, 5.006, 1.226], [10.448, 8.929, 12.389], [1.532, 11.36, 12.471], [0.973, 13.106, 6.93], [13.242, 12.672, 0.808], [1.702, 10.642, 8.269], [9.231, 6.919, 9.54], [10.276, 3.491, 4.813], [8.726, 12.982, 0.17], [5.504, 3.208, 7.471], [7.358, 0.77, 2.152], [1.187, 1.232, 13.55], [0.973, 8.217, 6.895], [3.993, 0.375, 10.363], [10.155, 7.311, 2.955]], "Se": [[6.281, 1.664, 5.51], [12.318, 2.867, 13.234], [7.522, 9.897, 4.967], [11.414, 4.043, 9.758], [10.247, 6.499, 13.245], [5.412, 1.757, 0.384], [13.333, 9.62, 4.893], [11.109, 11.312, 7.46], [4.274, 3.459, 10.598], [3.254, 1.024, 3.176], [2.991, 4.124, 5.333], [2.567, 6.825, 9.017], [11.63, 10.106, 0.648], [10.38, 11.913, 11.0], [4.222, 6.582, 0.876], [4.282, 11.9, 0.832], [0.703, 5.555, 0.676], [4.823, 9.677, 10.312], [0.158, 2.43, 2.746], [13.787, 2.396, 6.396], [9.817, 1.615, 11.442], [11.429, 0.083, 2.248], [13.528, 5.907, 4.481], [9.041, 13.298, 4.755], [3.295, 10.487, 4.684]]}}, "structure_relaxed_by_dft": {"cubic_cell_side_angstrom": 13.839, "positions_angstrom": {"Ge": [[1.21, 4.863, 8.873], [12.109, 12.096, 9.385], [3.724, 1.286, 8.088], [2.914, 4.858, 12.127], [12.578, 12.0, 5.533], [4.462, 9.027, 0.685], [2.174, 6.746, 2.573], [3.199, 9.241, 12.315], [6.642, 8.803, 3.292], [6.959, 8.595, 6.973], [7.743, 6.941, 13.214], [13.811, 10.609, 10.494], [11.0, 12.288, 3.459], [7.897, 6.616, 3.329], [11.003, 13.662, 12.588], [0.812, 3.855, 4.631], [6.894, 10.354, 11.348], [10.693, 4.542, 2.434], [3.495, 0.388, 1.026], [8.445, 0.092, 10.065], [12.675, 5.359, 8.27], [6.856, 9.221, 13.605], [2.105, 3.063, 7.406], [3.884, 11.674, 9.265], [12.719, 4.818, 11.77], [8.665, 13.338, 7.501], [7.909, 10.747, 1.454], [1.209, 13.728, 11.165], [1.914, 7.16, 11.57], [1.364, 10.311, 3.396], [10.153, 10.087, 2.447], [2.417, 3.681, 0.496], [11.039, 0.884, 5.562], [8.503, 6.676, 6.884], [11.762, 5.382, 5.959], [12.871, 3.841, 1.451]], "S": [[7.527, 2.586, 9.373], [4.814, 7.886, 6.833], [10.164, 1.234, 7.633], [1.353, 8.829, 1.744], [9.196, 3.699, 0.965], [5.473, 11.759, 7.682], [1.076, 3.837, 10.911], [0.959, 12.463, 2.938]], "Sb": [[10.598, 7.768, 5.681], [13.36, 0.554, 8.992], [4.548, 3.341, 2.437], [7.696, 4.704, 5.27], [12.243, 7.974, 8.438], [6.675, 13.019, 11.9], [8.302, 9.676, 9.083], [6.89, 3.598, 11.539], [6.052, 12.255, 2.857], [6.654, 6.353, 10.789], [4.629, 13.488, 6.097], [13.065, 8.15, 11.184], [4.289, 8.08, 4.443], [7.141, 5.105, 1.248], [10.444, 9.02, 12.294], [1.508, 11.348, 12.534], [0.904, 13.149, 6.814], [13.369, 12.854, 0.847], [1.517, 10.72, 8.297], [9.186, 6.91, 9.554], [10.268, 3.449, 4.838], [8.693, 12.975, 0.085], [5.722, 3.092, 7.755], [7.5, 0.832, 2.099], [1.233, 1.282, 13.534], [0.99, 8.248, 6.961], [3.794, 0.258, 10.542], [10.444, 7.223, 2.793]], "Se": [[6.782, 1.217, 6.186], [12.357, 2.745, 13.208], [7.56, 10.051, 5.185], [11.458, 3.995, 9.761], [10.165, 6.591, 13.164], [5.483, 1.836, 0.441], [13.402, 9.662, 4.906], [11.067, 11.32, 7.324], [4.381, 3.399, 10.748], [3.547, 1.097, 3.37], [3.057, 4.197, 5.462], [2.528, 6.869, 9.16], [11.575, 10.36, 0.448], [10.195, 11.984, 10.826], [4.178, 6.56, 0.99], [4.329, 12.02, 0.877], [0.658, 5.497, 0.618], [4.722, 9.646, 10.363], [0.666, 2.51, 2.666], [13.812, 2.427, 6.409], [9.853, 1.605, 11.344], [11.619, 0.429, 2.224], [13.556, 5.954, 4.42], [9.109, 13.364, 4.514], [3.335, 10.499, 4.695]]}}, "run_times": ["melt and quench on a learned NEP in LAMMPS, and an anneal on PET-MAD-S 1.6, 6 runs (97 to 103 atoms): 1,016 to 1,079 s each on 4 vCPUs (AMD EPYC).", "r²SCAN+rVV10 relaxation in VASP, 6 runs (97 to 103 atoms): 650 to 1,822 s each on 16 vCPUs (AMD EPYC, Intel Xeon).", "r²SCAN response to a field in VASP, 3 runs (97 to 103 atoms): 3,377 to 5,743 s each on 16 vCPUs (AMD EPYC).", "r²SCAN+rVV10 elastic constants in VASP, 6 runs (97 to 103 atoms): 828 to 1,555 s each on 16 vCPUs (AMD EPYC).", "HSE06 levels in VASP, 4 runs (97 to 103 atoms): 156 to 275 s each on 16 vCPUs (AMD EPYC).", "r²SCAN optical spectrum in VASP, 4 runs (97 to 103 atoms): 533 to 804 s each on 16 vCPUs (AMD EPYC).", "r²SCAN response to a field in VASP, with no result: 9,565 s on 16 vCPUs (AMD EPYC).", "r²SCAN+rVV10 force constants in VASP (97 atoms): 721 s on 16 vCPUs (AMD EPYC)."]}